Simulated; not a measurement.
{"formula": "HgIn2S4", "space_group": "Fd-3m", "property": "relaxed structure and ground state", "method": {"name": "PBE+D3", "program": "dft", "in_general": "The crystal is relaxed with density functional theory in a plane-wave PAW code, using PBE+D3, with spin. That is PBE, a GGA functional, with the D3(BJ) correction for dispersion forces. DFT starts from a learned potential's guess (PET-MAD or PET-OMat) where that lies near the starting structure, and from the starting structure too where the guess goes far. A few collinear magnetic orders are tried wherever a moment survives, and the relaxation keeps the starting symmetry unless such an order lowers it. All this is at 0 K, for perfectly ordered crystals, without zero-point energy, spin–orbit coupling or a Hubbard U."}, "values": {"volume_Å3_per_atom": 23.26, "density_g_per_cm3": 5.7, "formation_energy_eV_per_atom": -0.519, "band_gap_eV": 0.49, "least_direct_gap_eV": 0.75, "magnetic_order": "none"}, "structure": {"origin_choice": 2, "cell": {"a": 10.92}, "sites": [["Hg", "8a", 0.125, 0.125, 0.125], ["In", "16d", 0.5, 0.5, 0.5], ["S", "32e", 0.2599, 0.2599, 0.2599]], "relaxed_in": "PBE+D3", "starting_structure": "a measured one from the Crystallography Open Database", "before_relaxation": {"space_group": "Fd-3m", "origin_choice": 2, "cell": {"a": 10.812}, "sites": [["Hg", "8a", 0.125, 0.125, 0.125], ["In", "16d", 0.5, 0.5, 0.5], ["S", "32e", 0.263, 0.263, 0.263]]}}, "measured": ["Measured at an unlisted temperature: a = 10.812 Å (Hahn and Klingler, Zeitschrift für anorganische und allgemeine Chemie, 1950; COD 9012324). The relaxed volume is 3.0% larger. In the measured cell, the relaxed fractional coordinates put every atom within 0.06 Å of its measured place."], "notes_on_the_results": {"notes": ["Relaxed HgIn₂S₄: space group Fd-3m, 14 atoms in the primitive cell, 23.26 Å³ per atom, 5.70 g/cm³", "Neighbours: Hg has 4 S at 2.55 Å [HgS₄ tetrahedron]. In has 6 S at 2.63 Å [InS₆ octahedron, angles 85 to 95°]. S has 1 Hg at 2.55 Å and 3 In at 2.63 Å. The shortest In–In distance is 3.86 Å.", "Formation energy: −0.519 eV per atom, from bcc Hg (space group Im-3m; PBE+D3 puts this form 10 meV per atom lower than α-Hg), fcc In (space group Fm-3m, not its usual form) and orthorhombic S₈ (space group Fddd).", "Magnetism: no moments survive from a start with parallel spins.", "Band gap (PBE+D3): 0.49 eV, indirect, from a point near k = (0.56, 0.56, 0) to Γ. The least direct gap is 0.75 eV, at Γ. Here k is in the reciprocal axes of the conventional cell."]}, "run_times": {"this_calculation": ["PBE+D3 single point, 3 runs (14 atoms): from 8 s (128 k-points) to 9 s (3×3×3 k-mesh, spin-polarised) on 4 vCPUs (Intel Xeon), summing to 25 s.", "PBE+D3 relaxation (14 atoms, 4×4×4 k-mesh, 4 steps): 12 s on 4 vCPUs (Intel Xeon).", "PBE+D3 single point with band energies, 2 runs (14 atoms, 4×4×4 k-mesh): 9 s (bands at 9 k-points) and 13 s (bands at 33 k-points) on 4 vCPUs (Intel Xeon).", "s-dftd3, D3 dispersion energies at several volumes (14 atoms): 1 s on 4 vCPUs (AMD EPYC).", "Together these used 4.0 vCPU-minutes."]}}